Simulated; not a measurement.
{"formula": "Ba2BiO4", "space_group": "I4/mmm", "property": "electron–phonon coupling and superconductivity", "method": {"name": "An attempt at harmonic phonons and their coupling to the electrons by linear response in r²SCAN, without spin–orbit coupling", "program": "dft", "known_error": "In our tests, several metals that have been made had an imaginary phonon in PBEsol, and of the 48 that didn't, three had one in r²SCAN."}, "caution": "The crystal's structure or ground state is in some doubt; see the notes after the results.", "structure": {"cell": {"a": 4.36, "c": 13.517}, "sites": [["Ba", "4e", 0, 0, 0.353], ["Bi", "2a", 0, 0, 0], ["O", "4c", 0, 0.5, 0], ["O", "4e", 0, 0, 0.1662]], "relaxed_in": "r²SCAN", "starting_structure": "a calculated one from the Open Quantum Materials Database"}, "values": {"electron_phonon_coupling_lambda": null, "superconducting_temperature_K": null}, "ground_state": {"method": "r²SCAN", "program": "dft", "energy_above_hull_meV_per_atom": 8, "magnetic_order": "none"}, "notes_on_the_results": {"notes": ["No value is given. In r²SCAN it has an imaginary harmonic phonon, of 5.4i meV at q = (0.33, 0.33, 0) in the reciprocal axes of the cell that is given. The crystal may distort, or be held by its atoms' own motion, or the functional may be wrong. In that phonon, O has 99% of the atoms' mean square displacement. That displacement is 69% in the plane of a and b and 31% along c. Of the mean square motion between O and its nearest neighbours (Bi), 79% is along the bonds and the rest across them. The run stops at the first phonon past about 2.5i meV, so any that it hadn't reached may be more strongly imaginary. Spin–orbit coupling is left out, which may matter with Bi.", "The remaining notes are on the crystal's structure and ground state.", "The crystal lies 8 meV per atom above another structure of this formula, one built by analogy with a form of Sr₂IrO₄, in space group P1.", "By the formula's charges, its Bi has a partly filled s shell, so in the real crystal those ions may split into two valences and open a gap. In our tests BaBiO₃, SrBiO₃ and BiO₂ were metals with one Bi site, but had gaps in lower forms with two."]}, "run_times": {"this_property": ["r²SCAN single point, 2 runs (7 atoms): 3 s (64 k-points) and 28 s (800 k-points) on 4 vCPUs.", "r²SCAN relaxation (7 atoms, 288 k-points, 2 steps): 8 s on 4 vCPUs (Intel Xeon 6975P-C).", "r²SCAN DFPT electron–phonon coupling with its ground state, Boltzmann resistivity and Eliashberg equations, stopped early after an imaginary phonon (7 atoms, 243 k-points, 9-point q-mesh): 32 min on 16 vCPUs (Intel Xeon).", "Together these used 8.6 vCPU-hours."]}}